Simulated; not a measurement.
{"formula": "Rb2Sr2(CO3)3", "space_group": "I2_13", "property": "effective masses", "method": {"name": "r²SCAN without spin–orbit coupling or phonons, as the bare bands' conductivity masses, averaged over each edge's carriers at 300 K", "program": "The DFT code and BoltzTraP2 26.3.1", "known_error": "We have no test on bands as narrow as its holes', whose masses depend strongly on the functional, and whose real carriers often hop as small polarons, while in our tests the electrons' masses of 12 semiconductors were 8% off HSE06's."}, "notes": ["The distance to the next band is the least at one k-point, among the states within 0.1 eV of the edge.", "The remaining notes are on the crystal's structure and ground state.", "The gap in r²SCAN is typically 20 to 30% too narrow, by our tests."], "values": {"electron_mass_mₑ": 0.71, "electron_density_of_states_mass_mₑ": 0.68, "effective_density_of_conduction_states_at_300_K_per_cm3": 1.4e+19, "conduction_bottom_at": "Γ", "distance_to_the_next_conduction_band_eV": 0.61, "hole_mass_mₑ": 14, "hole_density_of_states_mass_mₑ": 15, "effective_density_of_valence_states_at_300_K_per_cm3": 1.5e+21, "valence_top_at": "H", "distance_to_the_next_valence_band_eV": 0.0}, "structure": {"cell": {"a": 9.836}, "sites": [["Rb", "8a", 0.3106, 0.3106, 0.3106], ["Sr", "8a", 0.0404, 0.0404, 0.0404], ["C", "12b", 0.3413, 0, 0.25], ["O", "12b", 0.4732, 0, 0.25], ["O", "24c", 0.0193, 0.362, 0.2772]], "relaxed_in": "r²SCAN", "starting_structure": "a calculated one from the Materials Project"}, "ground_state": {"method": "r²SCAN", "program": "dft", "energy_above_hull_meV_per_atom": 1, "magnetic_order": "none"}, "notes_on_the_results": {"notes": ["Two bands meet at the valence top."]}, "run_times": {"this_property": ["r²SCAN single point with band energies (32 atoms, 3×3×3 k-mesh, bands at 11 k-points): 26 s on 4 vCPUs (AMD EPYC).", "r²SCAN single point with band energies, 4 runs (32 atoms, 3×3×3 k-mesh): from 21 s (bands at 42 k-points) to 83 s (bands at 320 k-points) on 16 vCPUs (AMD EPYC), summing to 3.7 min.", "BoltzTraP2, band interpolation and Boltzmann transport (32 atoms, 9 bands, 102 irreducible k-points): 4 s on 4 vCPUs (AMD EPYC).", "Together these used 61 vCPU-minutes."]}}